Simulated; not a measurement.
{"material": "amorphous Al₇₆Ca₁₃Si₁₁ oxide", "family": "silicate glasses and oxynitrides", "design": {"base": "Al", "second": "Ca", "second_percent": 13, "third": "Si", "third_percent": 11, "fourth": null, "fourth_percent": 0, "nitrogen": 0}, "nominal_atomic_percent": {"Al": 30.52, "Ca": 5.22, "O": 59.84, "Si": 4.42}, "method": "One cell of this glass, which learned potentials quenched from the melt and DFT then relaxed. One cell's values scatter about the glass's. Springs kept the hot anions from pairing. So fast a quench leaves more disorder than a real glass has, and the composition may really crystallise or unmix. VASP then calculated the cells in r²SCAN+rVV10 at one k-point, without spin. A cell counts as relaxed if no force is over 0.15 eV/Å. A learned potential proposes how the ions follow a strain or a field, and directions in which it slides are pinned. That can leave one cell's modulus a fifth too high. The moduli are Voigt's averages, an upper bound. Neighbours are counted within 1.32 times the cation's usual distance to its three nearest anions, and their means are over the cations. The mean bond length averages each kind of bond's median. The formation energy is from the elements' crystals and molecules, whose runs had their own cutoff and k-meshes, with no correction. The electrons' responses are plain r²SCAN's. The spectrum is of independent electrons on a finer mesh, with the empty bands raised by HSE06's shift. Tauc's line is fitted where α is 30,000 to 200,000 per cm, and no gap is given where it ends well below the cells' lowest transitions. The index is at 633 nm, from ε∞ in a finite field, with that spectrum's dispersion.", "check_against_measurements": {"summary": "Against measurements on dense films and bulk glasses of oxides and oxynitrides, this method's mean error, and its root-mean-square error in a change, were: density 1% low and 5% (45 cases); Young's modulus 18% low and 21% (29 cases); index 1% high and 3% (34 cases); dielectric constant κ 3% low and 37% (76 cases); Tauc gap 13% low and 23% (31 cases, and 1 with no value). Over amorphous materials of all sorts, they were 1% high and 2% for 50 bond lengths, and 1% high and 13% for 53 coordination numbers. No formation energy or thermal conductivity was compared.", "properties": {"density": {"bar": "met", "least_change_taken_as_resolved": "12%"}, "Young's modulus": {"bar": "missed, with an error in a change of 21% (23% among films), against a bar of 11% and 64% for predicting no change", "least_change_taken_as_resolved": "26%"}, "refractive index": {"bar": "missed, with an error in a change of 4.1% among films, against a bar of 3.5% and 19% for predicting no change", "least_change_taken_as_resolved": "7%"}, "dielectric constant κ": {"bar": "missed, with an error in a change of 37% (45% among films), against a bar of 15% and 90% for predicting no change", "least_change_taken_as_resolved": "57%"}, "Tauc gap": {"bar": "missed, with an error in a change of 23%, against a bar of 9% and 39% for predicting no change", "least_change_taken_as_resolved": "26%"}, "mean bond length": {"bar": "missed, with an error in a change of 2.7% among films, against a bar of 2% and 22% for predicting no change", "least_change_taken_as_resolved": "4%"}, "mean coordination number": {"bar": "missed, with an error in a change of 13% (15% among films), against a bar of 10% and 69% for predicting no change", "least_change_taken_as_resolved": "17%"}}}, "atoms_in_the_cell": {"Al": 30, "Ca": 5, "O": 58, "Si": 4}, "density_g_per_cm3": 2.97, "youngs_modulus_gpa": 115.688, "mean_coordination": 4.487, "mean_bond_length_angstrom": 1.893, "formation_energy_ev_per_atom": -3.223, "static_dielectric_constant": 8.719, "refractive_index": 1.655, "tauc_gap_ev": 5.536, "bulk_modulus_gpa": 89.6, "shear_modulus_gpa": 45.022, "electronic_dielectric_constant": 2.699, "hse06_gap_between_levels_at_gamma_ev": 5.302, "failures": [], "structure_from_the_learned_potential": {"cubic_cell_side_angstrom": 10.477, "positions_angstrom": {"Al": [[0.156, 4.48, 7.234], [1.537, 8.71, 0.788], [8.961, 0.017, 0.176], [7.614, 4.162, 7.184], [6.212, 7.663, 6.885], [6.457, 5.299, 9.843], [3.778, 1.502, 4.822], [1.049, 0.948, 1.32], [9.274, 0.508, 3.165], [1.361, 5.655, 1.986], [4.526, 7.604, 0.709], [8.446, 5.87, 1.115], [6.143, 10.44, 5.585], [3.806, 3.785, 2.652], [7.118, 8.126, 9.878], [1.67, 6.657, 6.168], [9.942, 7.737, 3.058], [3.575, 4.69, 10.189], [8.025, 2.575, 5.077], [9.191, 6.759, 6.071], [8.161, 0.832, 7.755], [0.344, 1.837, 9.015], [6.952, 3.614, 2.259], [9.84, 10.105, 5.501], [3.538, 8.932, 5.514], [3.734, 9.886, 2.558], [6.63, 0.907, 2.507], [5.535, 4.807, 4.855], [3.721, 6.784, 3.624], [4.878, 1.826, 0.569]], "Ca": [[10.358, 8.926, 8.463], [5.092, 2.391, 7.597], [4.329, 9.653, 8.812], [6.697, 8.01, 3.211], [1.015, 2.66, 4.715]], "O": [[3.068, 2.541, 3.62], [9.649, 6.392, 4.323], [2.237, 10.157, 1.749], [0.765, 7.631, 10.019], [1.04, 7.457, 2.215], [8.995, 5.256, 7.029], [1.118, 5.03, 5.885], [2.667, 7.524, 4.851], [6.013, 8.198, 8.536], [0.21, 1.41, 2.767], [5.305, 6.44, 4.233], [4.152, 4.369, 5.897], [9.461, 3.643, 4.855], [5.397, 1.549, 5.367], [3.038, 6.582, 7.26], [8.385, 9.234, 9.666], [3.823, 4.357, 8.493], [5.586, 6.029, 7.067], [7.43, 2.29, 3.405], [8.208, 0.246, 1.766], [9.108, 1.214, 9.302], [1.243, 0.429, 8.327], [6.099, 8.319, 0.816], [7.706, 7.611, 5.992], [0.969, 0.281, 5.61], [8.938, 0.999, 4.835], [2.873, 9.568, 6.984], [6.998, 4.777, 0.925], [0.593, 4.559, 3.082], [0.292, 2.824, 7.597], [1.081, 2.133, 0.075], [3.034, 5.422, 2.735], [5.252, 8.843, 5.888], [0.2, 7.632, 6.52], [9.142, 10.047, 7.044], [3.553, 10.238, 4.295], [8.422, 4.742, 2.716], [2.908, 1.669, 6.39], [2.086, 5.466, 0.308], [4.118, 8.097, 2.486], [7.789, 6.495, 9.915], [6.462, 2.233, 1.185], [6.625, 10.152, 3.876], [3.91, 3.37, 0.897], [10.182, 5.534, 0.719], [4.882, 0.562, 1.917], [8.574, 7.385, 2.05], [6.615, 4.099, 8.597], [8.029, 2.426, 6.925], [5.44, 4.025, 3.223], [4.811, 5.97, 10.425], [3.194, 8.468, 0.015], [6.544, 0.284, 7.302], [6.973, 4.112, 5.519], [9.738, 9.289, 3.871], [0.158, 10.002, 0.554], [4.6, 1.26, 9.469], [0.644, 5.425, 8.586]], "Si": [[1.947, 0.444, 6.881], [0.704, 6.033, 10.005], [4.092, 5.364, 7.207], [9.638, 4.799, 3.769]]}}, "structure_relaxed_by_dft": {"cubic_cell_side_angstrom": 10.465, "positions_angstrom": {"Al": [[0.158, 4.471, 7.212], [1.527, 8.704, 0.795], [8.947, 0.02, 0.177], [7.603, 4.16, 7.175], [6.206, 7.657, 6.877], [6.444, 5.294, 9.831], [3.788, 1.504, 4.813], [1.046, 0.954, 1.333], [9.234, 0.518, 3.174], [1.362, 5.646, 1.982], [4.514, 7.597, 0.703], [8.429, 5.859, 1.112], [6.152, 10.427, 5.578], [3.803, 3.775, 2.646], [7.113, 8.116, 9.867], [1.674, 6.658, 6.157], [9.928, 7.734, 3.057], [3.564, 4.68, 10.176], [8.012, 2.569, 5.074], [9.183, 6.759, 6.056], [8.151, 0.837, 7.751], [0.349, 1.842, 9.01], [6.954, 3.603, 2.252], [9.824, 10.082, 5.501], [3.539, 8.922, 5.511], [3.725, 9.874, 2.562], [6.618, 0.901, 2.497], [5.535, 4.801, 4.841], [3.723, 6.774, 3.615], [4.871, 1.822, 0.564]], "Ca": [[10.36, 8.921, 8.454], [5.086, 2.382, 7.586], [4.326, 9.646, 8.803], [6.695, 8.006, 3.194], [1.01, 2.637, 4.709]], "O": [[3.063, 2.528, 3.609], [9.634, 6.383, 4.315], [2.226, 10.148, 1.763], [0.757, 7.626, 10.015], [1.038, 7.449, 2.218], [8.985, 5.256, 7.01], [1.119, 5.035, 5.87], [2.675, 7.514, 4.847], [6.002, 8.181, 8.53], [0.192, 1.41, 2.773], [5.309, 6.434, 4.224], [4.146, 4.367, 5.878], [9.455, 3.632, 4.859], [5.409, 1.553, 5.352], [3.034, 6.578, 7.256], [8.377, 9.226, 9.651], [3.816, 4.347, 8.481], [5.582, 6.023, 7.057], [7.446, 2.276, 3.391], [8.189, 0.233, 1.762], [9.096, 1.225, 9.3], [1.252, 0.437, 8.331], [6.089, 8.307, 0.814], [7.702, 7.621, 5.989], [0.962, 0.282, 5.611], [8.914, 0.989, 4.852], [2.866, 9.553, 6.978], [6.988, 4.767, 0.92], [0.594, 4.546, 3.073], [0.306, 2.818, 7.583], [1.087, 2.136, 0.084], [3.037, 5.412, 2.729], [5.251, 8.836, 5.883], [0.206, 7.639, 6.492], [9.141, 10.043, 7.054], [3.556, 10.228, 4.296], [8.408, 4.73, 2.716], [2.917, 1.667, 6.38], [2.079, 5.457, 0.304], [4.106, 8.091, 2.48], [7.779, 6.486, 9.901], [6.455, 2.226, 1.18], [6.62, 10.138, 3.867], [3.907, 3.363, 0.894], [10.163, 5.521, 0.715], [4.872, 0.556, 1.911], [8.565, 7.372, 2.046], [6.606, 4.091, 8.59], [8.021, 2.427, 6.922], [5.438, 4.009, 3.216], [4.8, 5.96, 10.419], [3.182, 8.465, 0.017], [6.536, 0.281, 7.298], [6.968, 4.104, 5.508], [9.712, 9.281, 3.87], [0.154, 9.997, 0.559], [4.595, 1.261, 9.451], [0.63, 5.427, 8.562]], "Si": [[1.947, 0.448, 6.878], [0.695, 6.025, 9.987], [4.087, 5.356, 7.197], [9.628, 4.787, 3.767]]}}, "run_times": ["melt and quench on the learned potential PET-MAD-S 1.6 (with VASP's single points, to correct its pressure), 6 runs (97 to 100 atoms): 5,249 to 7,150 s each on 4 vCPUs (AMD EPYC).", "r²SCAN+rVV10 relaxation in VASP, 6 runs (97 to 100 atoms): 255 to 456 s each on 16 vCPUs (AMD EPYC, Intel Xeon).", "r²SCAN response to a field in VASP, 4 runs (97 to 100 atoms): 816 to 1,364 s each on 16 vCPUs (AMD EPYC).", "r²SCAN+rVV10 force constants in VASP, 4 runs (97 to 100 atoms): 451 to 684 s each on 16 vCPUs (AMD EPYC, Intel Xeon).", "r²SCAN+rVV10 elastic constants in VASP, 6 runs (97 to 100 atoms): 676 to 1,178 s each on 16 vCPUs (AMD EPYC).", "HSE06 levels in VASP, 4 runs (97 to 100 atoms): 101 to 148 s each on 16 vCPUs (AMD EPYC).", "r²SCAN optical spectrum in VASP, 4 runs (97 to 100 atoms): 256 to 621 s each on 16 vCPUs (AMD EPYC)."]}